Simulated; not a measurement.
{"formula": "TlSrIO6", "space_group": "P312", "property": "spin–orbit splittings at the band edges", "method": {"name": "r²SCAN with spin–orbit coupling", "program": "dft", "known_error": "In our tests on 11 semiconductors with no atom heavier than tellurium, r²SCAN's split-off energies were typically 5% under the measured ones (in Carrier and Wei, arXiv:cond-mat/0403409), while its gaps are usually too narrow, and its spin splittings have had only one test against measurement (Sakano et al., arXiv:1205.3005)."}, "notes": ["The bands, and so the gap, were made self-consistent with spin–orbit coupling, with no atom moved.", "Coordinates of k are in the reciprocal axes of the conventional cell.", "The remaining notes are on the crystal's structure and ground state.", "The gap in r²SCAN is typically 20 to 30% too narrow, by our tests."], "caution": "The crystal's structure or ground state is in some doubt; see the notes after the results.", "structure": {"cell": {"a": 5.529, "c": 5.213}, "sites": [["Tl", "1a", 0, 0, 0], ["Sr", "1d", "1/3", "2/3", 0.5], ["I", "1e", "2/3", "1/3", 0], ["O", "6l", 0.3821, 0.0592, 0.7906]], "relaxed_in": "r²SCAN", "starting_structure": "a calculated one from the Alexandria database"}, "values": {"r²SCAN_gap_without_the_coupling_eV": 2.2, "r²SCAN_gap_with_the_coupling_eV": 2.19, "valence_top_at": "near k = (0.33, 0.33, 0.08)", "conduction_bottom_at": "Γ", "valence_spin_splitting_meV": 24, "conduction_spin_splitting_meV": 0, "conduction_spin_splitting_coefficient_α_eV_Å": "under 0.05"}, "ground_state": {"method": "r²SCAN", "program": "dft", "energy_above_hull_meV_per_atom": 8, "magnetic_order": "none"}, "notes_on_the_results": {"notes": ["Without the coupling, neither edge is a threefold level that lies clear of the other bands, so no split-off energy is given.", "Spins at the valence edge: the band's two branches lie 24 meV apart, with their spins along [0 0 1]. The edge is a valley away from the k-points at which time reversal makes them meet, so it has no linear coefficient. Of such points the band comes nearest to the edge at A, 48 meV lower, near which its branches part by 2αk, with α of 0.18 eV Å along [0 0 1] and next to nothing across it.", "Spins at the conduction edge: the band's two branches lie within 1 meV of each other. Near Γ they have no splitting that is linear in k, or one with a coefficient under 0.05 eV Å. The fit gives about 0.013, which is too small to be resolved here.", "The remaining notes are on the crystal's structure and ground state.", "The crystal lies 8 meV per atom above another structure of this formula, one built by analogy with a form of SrInIO₆, in space group P-31c."]}, "run_times": {"this_property": ["r²SCAN+SOC single point with band energies (9 atoms, 80 k-points, with a search for the band edges over many further k-points): 11 s on 16 vCPUs (AMD EPYC)."]}}